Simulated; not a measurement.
{"formula": "Ca2RhNbO6", "space_group": "P2_1/c", "property": "phonon spectrum", "method": {"name": "harmonic phonons by finite displacements in r²SCAN", "program": "The DFT code for the forces and phonopy 4.13 for the interpolation, with our own scripts for the force constants and sums", "known_error": "In our tests of r²SCAN on insulators without moments, the highest optical frequency at Γ, without any longitudinal shift, was typically 1.3% from the measured one (91 crystals) and the entropy at 298 K 1.2% (62), with nine in ten within about 6 and 4%, but one soft polar mode was 30% too low."}, "notes": ["The force constants are from frozen waves at 8 distinct wavevectors, on a superlattice that is at least 10 Å across.", "The LO–TO splitting is from Born charges and ε∞ found by perturbation theory with r²SCAN.", "The sums over the modes are given whether or not the crystal survives to each temperature, and leave out anharmonicity and thermal expansion.", "An instability between the calculated wavevectors could be missed, as could a weak one to a uniform strain.", "The Debye temperature is that of a Debye spectrum with the same mean frequency, and can lie far from the usual one, which rests on the sound waves.", "The dispersion's lines are in the reciprocal axes of the conventional cell, and run from Γ up to the wave that doubles the primitive cell. A point with * is interpolated, which is least sure for the lowest branches, and can make a real mode imaginary. At ζ = 0 the longitudinal modes have their shift for that direction.", "Wavevectors q are in the reciprocal axes of the conventional cell.", "The remaining notes are on the crystal's structure and ground state.", "In our tests on compounds of Rh, Ir, Pd, Pt or Au with oxygen or a halogen, the gap in r²SCAN was typically 30 to 50% narrower than HSE06's, which may itself be too wide."], "structure": {"cell": {"a": 5.419, "b": 5.578, "c": 9.404, "beta": 124.6}, "sites": [["Ca", "4e", 0.2341, 0.0534, 0.7476], ["Rh", "2a", 0, 0, 0], ["Nb", "2d", 0.5, 0, 0.5], ["O", "4e", 0.1598, 0.2, 0.455], ["O", "4e", 0.2523, 0.7093, 0.4504], ["O", "4e", 0.3456, 0.0276, 0.253]], "relaxed_in": "r²SCAN", "starting_structure": "a calculated one from the Alexandria database"}, "values": {"has_imaginary_modes": false, "highest_frequency_cm-1": 788, "optical_frequencies_at_gamma_cm-1": [108, 129, 144, 155, 163, 167, 170, 174, 186, 186, 187, 199, 203, 214, 217, 222, 234, 246, 256, 266, 270, 275, 285, 287, 300, 303, 303, 311, 335, 336, 346, 349, 355, 357, 359, 364, 367, 389, 412, 416, 418, 425, 425, 452, 468, 532, 533, 554, 554, 558, 559, 669, 672, 681, 731, 782, 785], "frequencies_at_zone_boundary_cm-1": {"q = (0, 0, 1/2)": [73, 73, 82, 82, 145, 145, 156, 156, 166, 166, 185, 185, 194, 194, 195, 195, 225, 225, 232, 232, 247, 247, 254, 254, 277, 277, 293, 293, 320, 320, 324, 324, 333, 333, 344, 344, 366, 366, 370, 370, 405, 405, 433, 433, 442, 442, 454, 454, 532, 532, 556, 556, 642, 642, 673, 673, 742, 742, 782, 782], "q = (1/2, 1/2, 1/2)": [97, 97, 110, 110, 138, 138, 153, 153, 159, 159, 161, 161, 189, 189, 195, 195, 197, 197, 232, 232, 236, 236, 263, 263, 267, 267, 286, 286, 328, 328, 328, 328, 347, 347, 371, 371, 378, 378, 387, 387, 395, 395, 408, 408, 458, 458, 468, 468, 536, 536, 554, 554, 558, 558, 676, 676, 727, 727, 782, 782], "q = (1/2, 0, 0)": [98, 108, 124, 129, 130, 134, 140, 142, 144, 159, 174, 185, 202, 205, 215, 219, 224, 229, 234, 237, 242, 244, 249, 252, 261, 267, 270, 278, 300, 313, 317, 324, 333, 336, 345, 370, 373, 374, 387, 387, 392, 395, 415, 420, 461, 466, 469, 473, 600, 601, 613, 616, 636, 637, 654, 654, 741, 744, 779, 779], "q = (1/2, 0, 1/2)": [101, 101, 115, 115, 138, 138, 139, 139, 156, 156, 173, 173, 207, 207, 212, 212, 222, 222, 223, 223, 235, 235, 252, 252, 267, 267, 296, 296, 304, 304, 319, 319, 341, 341, 355, 355, 368, 368, 390, 390, 399, 399, 416, 416, 462, 462, 472, 472, 554, 554, 603, 603, 637, 637, 657, 657, 737, 737, 781, 781], "q = (0, 1/2, 0)": [106, 106, 112, 112, 135, 135, 152, 152, 157, 157, 178, 178, 191, 191, 203, 203, 210, 210, 232, 232, 250, 250, 270, 270, 282, 282, 288, 288, 307, 307, 326, 326, 336, 336, 348, 348, 350, 350, 382, 382, 415, 415, 418, 418, 450, 450, 468, 468, 553, 553, 604, 604, 647, 647, 655, 655, 735, 735, 781, 781], "q = (0, 1/2, 1/2)": [108, 108, 120, 120, 126, 126, 147, 147, 149, 149, 192, 192, 207, 207, 218, 218, 223, 223, 238, 238, 239, 239, 249, 249, 280, 280, 281, 281, 297, 297, 331, 331, 335, 335, 355, 355, 356, 356, 382, 382, 399, 399, 429, 429, 456, 456, 459, 459, 600, 600, 614, 614, 644, 644, 654, 654, 741, 741, 779, 779], "q = (1/2, 1/2, 0)": [115, 115, 116, 116, 135, 135, 142, 142, 149, 149, 158, 158, 191, 191, 197, 197, 211, 211, 233, 233, 240, 240, 250, 250, 275, 275, 294, 294, 305, 305, 342, 342, 356, 356, 362, 362, 373, 373, 383, 383, 402, 402, 403, 403, 456, 456, 476, 476, 535, 535, 554, 554, 635, 635, 661, 661, 731, 731, 779, 779]}, "dispersion_cm-1": {"(ζ, 0, 0)": {"ζ = 0": [0, 0, 0, 108, 130, 144, 156, 163, 167, 170, 174, 186, 186, 191, 199, 212, 214, 217, 222, 234, 246, 256, 266, 270, 278, 285, 298, 303, 303, 311, 313, 336, 346, 348, 349, 355, 357, 359, 365, 374, 412, 415, 416, 425, 425, 447, 452, 468, 532, 534, 554, 557, 558, 669, 672, 681, 731, 737, 782, 785], "ζ = 1/4*": [78, 78, 115, 128, 131, 137, 147, 148, 157, 169, 174, 181, 182, 195, 202, 204, 210, 222, 232, 235, 243, 251, 251, 266, 274, 275, 289, 307, 312, 312, 319, 322, 333, 342, 346, 351, 363, 370, 379, 385, 398, 404, 418, 421, 446, 460, 462, 472, 557, 560, 576, 584, 602, 662, 663, 677, 736, 738, 780, 785], "ζ = 1/2": [98, 108, 124, 129, 130, 134, 140, 142, 144, 159, 174, 185, 202, 205, 215, 219, 224, 229, 234, 237, 242, 244, 249, 252, 261, 267, 270, 278, 300, 313, 317, 324, 333, 336, 345, 370, 373, 374, 387, 387, 392, 395, 415, 420, 461, 466, 469, 473, 600, 601, 613, 616, 636, 637, 654, 654, 741, 744, 779, 779]}, "(0, ζ, 0)": {"ζ = 0": [0, 0, 0, 108, 129, 145, 155, 163, 167, 170, 174, 186, 186, 187, 199, 203, 217, 222, 226, 235, 246, 256, 266, 274, 275, 287, 290, 300, 303, 310, 311, 335, 336, 346, 355, 356, 359, 364, 367, 389, 390, 416, 418, 425, 425, 432, 452, 471, 533, 551, 554, 557, 559, 669, 672, 681, 731, 734, 782, 785], "ζ = 1/4*": [59, 68, 108, 120, 131, 137, 152, 156, 157, 167, 173, 177, 182, 189, 197, 205, 206, 220, 227, 245, 247, 249, 273, 275, 277, 285, 295, 297, 298, 312, 320, 334, 334, 341, 342, 350, 355, 359, 375, 389, 402, 416, 417, 422, 435, 443, 463, 471, 553, 554, 570, 573, 586, 662, 667, 678, 730, 737, 781, 785], "ζ = 1/2": [106, 106, 112, 112, 135, 135, 152, 152, 157, 157, 178, 178, 191, 191, 203, 203, 210, 210, 232, 232, 250, 250, 270, 270, 282, 282, 288, 288, 307, 307, 326, 326, 336, 336, 348, 348, 350, 350, 382, 382, 415, 415, 418, 418, 450, 450, 468, 468, 553, 553, 604, 604, 647, 647, 655, 655, 735, 735, 781, 781]}, "(0, 0, ζ)": {"ζ = 0": [0, 0, 0, 108, 130, 144, 161, 163, 167, 170, 174, 186, 186, 199, 200, 204, 214, 217, 222, 234, 246, 256, 266, 270, 285, 287, 291, 301, 303, 305, 311, 336, 346, 348, 349, 355, 357, 359, 364, 389, 412, 416, 418, 424, 425, 425, 452, 468, 532, 533, 554, 558, 559, 669, 672, 681, 731, 742, 782, 785], "ζ = 1/4*": [38, 43, 87, 99, 114, 144, 154, 160, 164, 178, 184, 186, 195, 201, 201, 206, 212, 212, 221, 233, 243, 246, 266, 275, 280, 284, 288, 297, 305, 312, 319, 334, 338, 341, 349, 350, 360, 363, 365, 383, 408, 409, 424, 430, 431, 439, 449, 466, 532, 532, 556, 558, 587, 666, 672, 676, 734, 746, 782, 784], "ζ = 1/2": [73, 73, 82, 82, 145, 145, 156, 156, 166, 166, 185, 185, 194, 194, 195, 195, 225, 225, 232, 232, 247, 247, 254, 254, 277, 277, 293, 293, 320, 320, 324, 324, 333, 333, 344, 344, 366, 366, 370, 370, 405, 405, 433, 433, 442, 442, 454, 454, 532, 532, 556, 556, 642, 642, 673, 673, 742, 742, 782, 782]}}, "density_of_states": {"bin_width_cm-1": 40, "percent_of_modes": [0, 1, 5, 9, 9, 10, 9, 7, 10, 8, 6, 6, 0, 3, 4, 2, 4, 0, 3, 3]}, "mean_frequency_cm-1": 350, "mean_frequency_by_element_cm-1": {"Ca": 207, "Rh": 253, "Nb": 254, "O": 430}, "debye_temperature_of_the_mean_frequency_K": 671, "widest_gap_cm-1": 55, "branch_groups": [{"branches": 48, "range_cm-1": [0, 477], "kinetic_energy_percent": {"O": 51, "Ca": 25, "Nb": 12, "Rh": 12}}, {"branches": 8, "range_cm-1": [532, 683], "kinetic_energy_percent": {"O": 95}}, {"branches": 2, "range_cm-1": [727, 748], "kinetic_energy_percent": {"O": 93}}, {"branches": 2, "range_cm-1": [779, 788], "kinetic_energy_percent": {"O": 98}}], "zero_point_energy_meV_per_atom": 65.1, "vibrational_free_energy_meV_per_atom": {"50 K": 65, "100 K": 64, "200 K": 56, "298 K": 40, "600 K": -44, "1000 K": -212}, "vibrational_entropy_J_per_K_mol_atoms": {"50 K": 0.7, "100 K": 3.8, "200 K": 11.8, "298 K": 18.8, "600 K": 33.9, "1000 K": 46.1}, "isochoric_heat_capacity_J_per_K_mol_atoms": {"50 K": 2.1, "100 K": 7.5, "200 K": 15.5, "298 K": 19.4, "600 K": 23.2, "1000 K": 24.3}, "isochoric_specific_heat_at_298_K_J_per_g_K": 0.521, "mean_on_site_force_constant_N_per_m": {"Ca": 117, "Rh": 473, "Nb": 454, "O": 205}, "rms_displacement_along_one_axis_at_298_K_Å": {"Ca": 0.082, "Rh": 0.049, "Nb": 0.055, "O": 0.078}, "rms_displacement_along_one_axis_at_0_K_Å": {"Ca": 0.049, "Rh": 0.029, "Nb": 0.031, "O": 0.056}, "rms_displacement_by_axis_at_298_K_Å": {"Ca": {"a": 0.082, "b": 0.079, "c": 0.085}, "Rh": {"a": 0.05, "b": 0.048, "c": 0.05}, "Nb": {"a": 0.056, "b": 0.055, "c": 0.056}, "O": {"a": 0.077, "b": 0.078, "c": 0.079}}}, "ground_state": {"method": "r²SCAN", "program": "dft", "energy_above_hull_meV_per_atom": 0, "magnetic_order": "none"}, "notes_on_the_results": {"notes": ["The optical frequencies at Γ are without the shift of the longitudinal modes, which takes none above the highest.", "The zone's boundary is listed only where a wave doubles the cell. The softest mode there has 28% of its kinetic energy on Nb, 25% on O, 24% on Rh and 22% on Ca, and moves the atoms mostly along a."]}, "run_times": {"this_property": ["r²SCAN single point, 145 runs: from 11 s to 61 s (both of those: 20 atoms, 128 k-points) on 16 vCPUs (AMD EPYC), summing to 79 min.", "r²SCAN DFPT permittivity and Born charges with their ground state (20 atoms, 96 k-points, further k-points of its own for the field's response): 99 s on 16 vCPUs (AMD EPYC).", "phonopy, phonon spectrum and thermal properties from given force constants (20 atoms): 6 s on 4 vCPUs (AMD EPYC).", "phonopy, phonon density of states from given force constants (20 atoms): 4 s on 4 vCPUs (AMD EPYC).", "phonopy, phonon dispersion from given force constants (20 atoms): 2 s on 4 vCPUs (AMD EPYC).", "Together these used 22 vCPU-hours."]}}